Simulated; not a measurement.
{"formula": "Sc2HfAl6", "space_group": "P6/mmm", "property": "orbital make-up of the electronic states", "method": {"name": "r²SCAN, with Löwdin's projections of the states", "program": "our DFT code", "known_error": "In our tests on 61 crystals, our DFT code and VASP agreed within 0.05 eV on a centre and 1 point on a share nine times in ten, but another choice of orbitals often changes a share by 10 to 60% of itself, and typically moves a centre by 0.1 eV, or by 0.3 for an early metal's d and 0.7 for a metal's p."}, "notes": ["Our DFT code projects the states on free atoms' orbitals, made orthogonal by Löwdin's method, and our own script averages over energy, so counts and shares are approximate.", "A shell's centre is the mean energy of the middle 80% of its filled states, over all its element's atoms, and its marks are the means around their 10% and 90% points. Its count includes its share of the bonds, so a formally empty shell has one too.", "Energies are from the Fermi level, and states are counted down to −17 eV. A shell may have gaps between its marks, so its centre is a mean and needn't be a level. Weight in a distant band can pull a mark far out, and the centre too.", "Densities of states are of both spins, and are converged to about 5%, except beside narrow peaks and in dips. Those at the Fermi level are averaged over about 0.1 eV, so beside a steep edge they take in its tail.", "The rest of the states lies in shells that aren't named, such as most elements' outer s, or in no orbital, as between the atoms. Most metals' empty p shells aren't projected on, so their neighbours' counts and shares take in part of that weight.", "The d shell of Sc is wide enough to take in part of the neighbours' states, so its weight in the filled states and at the Fermi level can be too high.", "These states are calculated without spin–orbit coupling, which would split Hf 5d."], "structure": {"cell": {"a": 7.687, "c": 3.146}, "sites": [["Sc", "2c", "1/3", "2/3", 0], ["Hf", "1a", 0, 0, 0], ["Al", "6k", 0.3329, 0, 0.5]], "relaxed_in": "r²SCAN", "starting_structure": "a calculated one from the Alexandria database"}, "values": {"filled_shells": {"Sc 3d": {"electrons_per_atom": 2.1, "centre_eV": -1.89, "lower_mark_eV": -5.3, "upper_mark_eV": -0.4}, "Hf 5d": {"electrons_per_atom": 3.3, "centre_eV": -2.52, "lower_mark_eV": -6.1, "upper_mark_eV": -0.6}, "Al 3p": {"electrons_per_atom": 2.3, "centre_eV": -3.52, "lower_mark_eV": -7.3, "upper_mark_eV": -1.1}}, "states_at_the_fermi_level_per_eV_per_atom": 0.3, "mean_states_per_eV_per_atom_in_ranges_from_the_fermi_level": {"−1.5 to 0 eV": 0.42, "−0.3 to 0 eV": 0.29, "0 to 0.3 eV": 0.32, "0 to 1.5 eV": 0.61}, "shares_at_the_fermi_level_percent": {"Sc 3d": 39, "Al 3p": 30, "Hf 5d": 21, "the rest": 10}, "states_at_the_fermi_level_per_eV_per_atom_of_its_element": {"Sc 3d": 0.53, "Hf 5d": 0.57, "Al 3p": 0.14}}, "ground_state": {"method": "r²SCAN", "program": "our DFT code", "energy_above_hull_meV_per_atom": 53, "magnetic_order": "none"}, "notes_on_the_results": {"notes": ["Within 1.5 eV of the Fermi level the density of states, per eV and atom and averaged over about 0.1 eV, is highest (1.01) at +1.35 eV. Within 1.5 eV of the Fermi level it is lowest (0.29) at −0.10 eV."]}, "run_times": {"this_property": ["Our DFT code, r²SCAN single point with density of states (9 atoms, 396 k-points, 2,100-point k-mesh for the density of states): 9 s on 16 vCPUs (AMD EPYC)."]}}